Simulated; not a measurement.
{"formula": "Ta5W11", "space_group": "Pm", "property": "orbital make-up of the electronic states", "method": {"name": "r²SCAN, with Löwdin's projections of the states", "program": "our DFT code", "known_error": "In our tests on 61 crystals, our DFT code and VASP agreed within 0.05 eV on a centre and 1 point on a share nine times in ten, but another choice of orbitals often changes a share by 10 to 60% of itself, and typically moves a centre by 0.1 eV, or by 0.3 for an early metal's d and 0.7 for a metal's p."}, "notes": ["Our DFT code projects the states on free atoms' orbitals, made orthogonal by Löwdin's method, and our own script averages over energy, so counts and shares are approximate.", "A shell's centre is the mean energy of the middle 80% of its filled states, over all its element's atoms, and its marks are the means around their 10% and 90% points. Its count includes its share of the bonds, so a formally empty shell has one too.", "Energies are from the Fermi level, and states are counted down to −17 eV. A shell may have gaps between its marks, so its centre is a mean and needn't be a level. Weight in a distant band can pull a mark far out, and the centre too.", "Densities of states are of both spins, and are converged to about 5%, except beside narrow peaks and in dips. Those at the Fermi level are averaged over about 0.1 eV, so beside a steep edge they take in its tail.", "The rest of the states lies in shells that aren't named, such as most elements' outer s, or in no orbital, as between the atoms. Most metals' empty p shells aren't projected on, so their neighbours' counts and shares take in part of that weight.", "These states are calculated without spin–orbit coupling, which would split Ta 5d and W 5d."], "values": {"filled_shells": {"Ta 5d": {"electrons_per_atom": 4.0, "centre_eV": -2.27, "lower_mark_eV": -4.7, "upper_mark_eV": -0.6}, "W 5d": {"electrons_per_atom": 4.9, "centre_eV": -2.53, "lower_mark_eV": -4.7, "upper_mark_eV": -0.8}}, "states_at_the_fermi_level_per_eV_per_atom": 0.37, "mean_states_per_eV_per_atom_in_ranges_from_the_fermi_level": {"−1.5 to 0 eV": 1.05, "−0.3 to 0 eV": 0.47, "0 to 0.3 eV": 0.33, "0 to 1.5 eV": 0.41}, "shares_at_the_fermi_level_percent": {"W 5d": 50, "Ta 5d": 26, "the rest": 24}, "states_at_the_fermi_level_per_eV_per_atom_of_its_element": {"Ta 5d": 0.31, "W 5d": 0.27}}, "structure": {"cell": {"a": 6.409, "b": 6.396, "c": 6.409, "beta": 90.05}, "sites": [["Ta", "1a", 0, 0, 0], ["Ta", "1a", 0.0006, 0, 0.4942], ["Ta", "1b", 0.4932, 0.5, 0.001], ["Ta", "2c", 0.7455, 0.2514, 0.7461], ["W", "1a", 0.4951, 0, 0.495], ["W", "1a", 0.4949, 0, 0.9997], ["W", "1b", 0.494, 0.5, 0.4952], ["W", "1b", 0.999, 0.5, 0.495], ["W", "1b", 0.9986, 0.5, 0.9997], ["W", "2c", 0.2482, 0.2512, 0.7466], ["W", "2c", 0.2486, 0.2514, 0.2492], ["W", "2c", 0.746, 0.2512, 0.2486]], "relaxed_in": "r²SCAN", "starting_structure": "a calculated one from the Alexandria database"}, "ground_state": {"method": "r²SCAN", "program": "our DFT code", "energy_above_hull_meV_per_atom": 26, "magnetic_order": "none"}, "notes_on_the_results": {"notes": ["Within 1.5 eV of the Fermi level the density of states, per eV and atom and averaged over about 0.1 eV, is highest (1.48) at −1.30 eV. It stays above half of that from −2.88 to −0.38 eV, which reaches beyond those 1.5 eV. Within 1.5 eV of the Fermi level it is lowest (0.30) at +0.30 eV."]}, "run_times": {"this_property": ["Our DFT code, r²SCAN single point with density of states (16 atoms, 6×6×6 k-mesh, 1,100-point k-mesh for the density of states): 2.5 min on 16 vCPUs (AMD EPYC)."]}}